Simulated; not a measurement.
{"formula": "ZrTiIr2Sb2", "space_group": "Pm", "property": "refractive index and optical absorption", "method": {"name": "r²SCAN by independent particles, moved to HSE06's gap, without excitons, local fields, phonons or spin–orbit coupling", "program": "dft", "known_error": "In our tests on 54 crystals with direct gaps over 1.2 eV, it missed the refractive index measured below the gap by 3% on average, while Abbe numbers were about a quarter too high, and absorption near the edge was often only half the measured."}, "notes": ["If p, d or f levels of Ir and Sb form a band edge, spin–orbit coupling mixes them, which can brighten a weak or forbidden transition, though not one that parity forbids.", "The onsets share the error of HSE06's gap. In our tests on nine compounds of Pd, Pt or Ir without moments, none an oxide, fluoride or chloride, HSE06 missed the measured gap by 0.3 eV on average, either way.", "The remaining notes are on the crystal's structure and ground state.", "The gap in r²SCAN is typically 20 to 30% too narrow, by our tests.", "With spin–orbit coupling a gap in r²SCAN is usually too narrow, so it needn't be nearer the real one than the gap without."], "caution": "Some of these results are doubtful; see the notes after them.", "structure": {"cell": {"a": 8.819, "b": 4.411, "c": 13.226, "beta": 109.46}, "sites": [["Zr", "1a", 0, 0, 0], ["Zr", "1a", 0.2511, 0, 0.4985], ["Zr", "1a", 0.5016, 0, -0.0001], ["Zr", "1b", 0.1245, 0.5, 0.7482], ["Ti", "1a", 0.7476, 0, 0.4962], ["Ti", "1b", 0.3769, 0.5, 0.2499], ["Ti", "1b", 0.6246, 0.5, 0.7461], ["Ti", "1b", 0.8746, 0.5, 0.2501], ["Ir", "1a", 0.1871, 0, 0.8744], ["Ir", "1a", 0.441, 0, 0.3713], ["Ir", "1a", 0.6868, 0, 0.8693], ["Ir", "1a", 0.9323, 0, 0.3726], ["Ir", "1b", 0.0644, 0.5, 0.1301], ["Ir", "1b", 0.3196, 0.5, 0.6249], ["Ir", "1b", 0.5667, 0.5, 0.1292], ["Ir", "1b", 0.806, 0.5, 0.6193], ["Sb", "1a", 0.1257, 0, 0.2513], ["Sb", "1a", 0.3784, 0, 0.7487], ["Sb", "1a", 0.6266, 0, 0.2504], ["Sb", "1a", 0.8695, 0, 0.744], ["Sb", "1b", 0.2521, 0.5, 0.0035], ["Sb", "1b", 0.5017, 0.5, 0.4954], ["Sb", "1b", 0.7507, 0.5, 0.9987], ["Sb", "1b", 0.9957, 0.5, 0.4966]], "relaxed_in": "r²SCAN", "starting_structure": "a calculated one from the Open Quantum Materials Database"}, "values": {"refractive_index_at_long_wavelengths": 3.73, "electronic_permittivity": 14.0, "refractive_index_at_589_nm": 4.38, "refractive_index_at_589_nm_by_polarisation": {"nearly perpendicular to the ab plane": 4.37, "along b": 4.39, "at 6° from a": 4.39}, "birefringence_at_long_wavelengths": 0.008, "birefringence_at_589_nm": 0.025, "abbe_number": null, "onset_of_direct_absorption_at_1_per_μm_eV": 2.41, "onset_above_band_gap_eV": 0.62, "onset_of_direct_absorption_at_10_per_μm_eV": 2.68, "direct_absorption_at_589_nm_per_μm": 0.021, "efficiency_of_an_ideal_solar_cell_0.5_μm_thick_by_direct_absorption_percent": 11.1}, "ground_state": {"method": "r²SCAN", "program": "dft", "energy_above_hull_meV_per_atom": 12, "magnetic_order": "none"}, "notes_on_the_results": {"notes": ["Every transition is moved up by 0.55 eV, which makes the least direct gap 1.85 eV, as in HSE06. The band gap in HSE06 is 1.79 eV, and without phonons nothing is absorbed between the two.", "The transition across r²SCAN's least direct gap, at Γ, is forbidden or nearly so: its Kane energy 2|p|²/m is under 0.01 eV. The first transition at that point whose mean Kane energy is 1 eV or more lies 1.02 eV higher.", "Direct absorption that is under 1 per μm, but can still matter in a thick piece, begins at the least direct gap of 1.85 eV.", "The polarisations' onsets lie close together: their spread, from where one reaches 1 per μm to where all do, is 0.06 eV.", "Up to 9 eV, the mean ε₂, smoothed by 0.1 eV, has peaks of 30 at 3.3 eV, 21 at 5.1 eV and 11 at 6.7 eV.", "Light of 589 nm lies above the direct gap, so the index there is the real part of a complex one, which we haven't tested and which can change fast with the wavelength. The mean index rises by 0.9342 from 656 to 486 nm, for an Abbe number of 3.6, which doesn't count, since the crystal absorbs at or near those wavelengths.", "Sunlight (AM1.5G) offers 20.0 mA/cm² above the band gap of 1.79 eV, of which a film 500 nm thick on a mirror, with no reflection at its front, absorbs 8.2 by direct transitions. With only the radiative loss of a perfect absorber with that gap, a film's efficiency would be 11.1%.", "Spin–orbit coupling, which is left out, narrows the least direct gap by 0.13 eV, and may move the onsets by as much.", "The remaining notes are on the crystal's structure and ground state.", "The ground state's band edges weren't searched for again with spin–orbit coupling, so its gap with that may be too wide."]}, "run_times": {"this_property": ["HSE06 single point with band energies (24 atoms, 36 k-points, bands at 8 k-points): 72 s on 32 vCPUs (AMD EPYC).", "r²SCAN single point with independent-particle optics (24 atoms, 48 k-points, 24-point k-mesh for the optics, 349 bands, k·p interpolation between the k-points): 2.3 min on 16 vCPUs (AMD EPYC).", "r²SCAN single point with independent-particle optics (24 atoms, 48 k-points, 1 k-point for the optics, 114 empty bands): 56 s on 16 vCPUs (AMD EPYC).", "Together these used 91 vCPU-minutes."]}}